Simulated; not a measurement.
{"formula": "LaAg2In2", "space_group": "I4/mmm", "property": "Bader charges", "method": {"name": "r²SCAN, with Bader's analysis of the density", "program": "our DFT code", "known_error": "In our tests on over 100 crystals, our DFT code's and VASP's mean charges of an element differed by 0.01 e in the median, and by about 0.3 e at most, in perchlorates, where our DFT code's match a calculation with all the electrons."}, "notes": ["A Bader charge is not an oxidation state: in a salt it's usually smaller, and in an alloy it also counts how the atoms share the space.", "Our own script averages the atoms' charges, and gives any maximum of the density on a bond between two like atoms of a non-metal or metalloid to those atoms.", "Electrons between the atoms, as in an electride, count as an atom's unless the density has a maximum there."], "values": {"mean_charges_e": {"La": 1.55, "Ag": -0.57, "In": -0.2}, "mean_basin_volumes_Å3": {"La": 25.8, "Ag": 23.8, "In": 25.1}}, "structure": {"cell": {"a": 4.713, "c": 11.126}, "sites": [["La", "2a", 0, 0, 0], ["Ag", "4d", 0, 0.5, 0.25], ["In", "4e", 0, 0, 0.3765]], "relaxed_in": "r²SCAN", "starting_structure": "a calculated one from the Alexandria database"}, "ground_state": {"method": "r²SCAN", "program": "our DFT code", "energy_above_hull_meV_per_atom": 39, "magnetic_order": "none"}, "run_times": {"this_property": ["Our DFT code, r²SCAN single point with Bader charges (5 atoms, 864 k-points): 17 s on 4 vCPUs (AMD EPYC)."]}}